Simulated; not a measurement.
{"material": "amorphous SiO₂/largely crystalline HfO₂ with an oxide layer of 50% Li and 50% U", "family": "dipole layers between amorphous silica and largely crystalline hafnia", "design": {"dopant": "Li", "codopant": "U", "share": 50}, "added_cations_1e14_per_cm2": {"Li": 3.63, "U": 3.63}, "method": "Learned potentials made this structure. NEP89 quenched the two films, and PET-MAD relaxed them, and then, with every mass set to 25 u, melted the middle of the stack at 5000 K, held it at 3200 K for 4.5 ps, cooled it to 1400 K in 9 ps and then to 100 K, and relaxed it. r²SCAN at 500 eV (PAW, Γ point, dipole correction) then relaxed it for up to 12 steps, towards 0.12 eV/Å. Atoms tagged 0 stayed where the potentials put them, and those tagged 2 moved as one body. The undoped stacks' and crystalline oxides' values were calculated beforehand in the DFT code, with the same PAW files. A threshold shift is the vacuum step of a blank, which is the same stack with a layer of HfO₂, less this stack's.", "check_against_measurements": "This method missed its check: for six elements, differences between mean shifts were 0.32 V off, where 0.25 was allowed and predicting no change gives 0.44. That supports a large change's direction, and not its size. The other quantities are unchecked. No measured shift was compared for Li. No measured shift was compared for U.", "limits": "There is no silicon channel, gate metal or fixed charge, and the layer was put at the interface by hand. The potentials have no explicit long-range electrostatics. PET-MAD's energies favour large dipoles more than r²SCAN's do, so it probably exaggerates differences between layers. The slab's free faces can set its gap. The melt's height is fixed by an assumed volume for each oxide, which the added thickness mostly repeats.", "note": "This is one small glass. Its step scatters from glass to glass by 0.6 to 1.2 V, depending on the layer, so only the mean of many is a prediction. A state's shares are as the DFT code divides it among the atoms, and another division would give other shares.", "zero_of_the_shifts": "The blank only adds HfO₂ to HfO₂, which should shift nothing, yet its vacuum step lies 0.26 ± 0.05 V from that of the stack with no layer, for an unknown cause. So the zero of these shifts is unsure by about that much, and those from the blank were mostly more negative than the measured ones.", "threshold_shift_of_all_cells_V": {"mean": -0.603, "standard_error": 0.077, "cells": 122, "mean_from_the_stack_with_no_layer": -0.338}, "r2SCAN": {"vacuum_step_hafnia_less_silica_eV": -0.02, "slab_gap_eV": 1.113, "highest_filled_state_shares": {"O": 0.93, "Si": 0.0, "Hf": 0.07, "U": 0.0, "Li": 0.0}, "lowest_empty_state_shares": {"O": 0.1, "Si": 0.0, "Hf": 0.0, "U": 0.89, "Li": 0.0}, "threshold_shift_V": -0.434, "largest_force_left_eV_per_angstrom": 0.116, "dopants": {"Li": {"effective_coordination_number": 2.97, "oxygen_bond_angstrom": 1.901, "share_of_its_oxygens_on_Si": 0.82, "share_of_its_oxygens_on_Hf": 0.36}, "U": {"effective_coordination_number": 3.52, "oxygen_bond_angstrom": 1.936, "share_of_its_oxygens_on_Si": 0.24, "share_of_its_oxygens_on_Hf": 0.53}}, "Si_O_Si_bridges": 41, "oxygens_on_one_Si": 14, "O_O_bonds": 0}, "structure_from_the_learned_potentials": {"cell_angstrom": [10.5, 10.5, 29.0], "elements": "O O Si Si Si O O O Si O O Si O O Si O Si O Si Si O O O O O Si O Si O O O O Si O Si Si O O Si O O O O Si O O O O O O Si O O Si O O O O O O Si O Si O Si Si O O O Si Si O O O O O O O Hf O O Hf O Hf O Hf Hf O Hf O Hf Hf O O Hf O O O Hf O O O O O O Hf O O Hf O O Hf O O Hf O Hf O Hf O Hf Hf Hf O Hf O Hf O O O Hf O O O O O O O O O Hf O O Hf U U U O O O O O O O O U Li O Li O O O Li O O Li", "tags": "1110001110011001101110100001111000000010001001111010111100111110101110002211112111212211122112112221222112211121111121111221221112121211221111121111111111111111111111", "positions_angstrom": [[1.318, 0.203, 10.482], [9.103, 0.004, 10.899], [0.388, 6.126, 10.787], [5.177, 0.056, 6.813], [10.236, 8.836, 7.199], [8.065, 0.122, 8.512], [1.553, 6.792, 11.705], [0.213, 2.065, 12.074], [7.634, 10.134, 11.534], [1.141, 4.42, 7.592], [4.697, 5.555, 5.632], [1.081, 3.327, 11.408], [6.272, 8.208, 13.767], [2.021, 5.082, 5.228], [1.091, 3.98, 6.026], [0.381, 9.871, 12.881], [3.633, 10.374, 12.238], [6.965, 6.523, 6.776], [9.44, 0.04, 9.337], [4.76, 4.047, 9.284], [1.057, 6.329, 9.313], [5.476, 10.496, 8.376], [7.953, 6.777, 9.17], [4.266, 1.364, 6.414], [8.49, 2.088, 6.783], [3.159, 6.142, 5.758], [2.283, 10.496, 5.442], [5.309, 0.842, 9.78], [0.068, 4.561, 11.032], [1.697, 2.731, 10.01], [4.546, 6.622, 12.288], [9.384, 10.019, 6.403], [2.674, 8.983, 5.956], [4.204, 9.258, 6.534], [2.622, 1.268, 6.426], [8.585, 3.684, 6.44], [8.774, 4.814, 7.62], [2.877, 6.382, 7.345], [1.312, 1.349, 9.302], [6.706, 0.15, 6.207], [2.934, 7.616, 5.074], [1.292, 8.655, 6.788], [10.248, 1.376, 8.891], [8.154, 0.487, 6.934], [1.854, 2.555, 5.848], [7.38, 8.59, 11.034], [3.241, 4.674, 9.223], [7.714, 1.582, 18.407], [6.586, 0.643, 10.773], [9.471, 7.399, 7.006], [4.65, 3.97, 14.596], [7.084, 4.106, 5.849], [5.558, 4.496, 13.313], [9.66, 6.558, 14.816], [4.112, 0.221, 10.721], [5.34, 4.609, 10.668], [10.009, 3.853, 5.593], [5.543, 4.683, 7.996], [9.428, 7.984, 13.983], [9.572, 7.012, 11.124], [7.97, 7.109, 10.757], [7.052, 1.467, 15.446], [0.936, 0.597, 12.04], [2.164, 1.002, 7.986], [5.641, 5.461, 12.001], [2.068, 5.464, 8.409], [8.531, 5.403, 14.703], [4.94, 2.406, 9.381], [2.983, 8.878, 12.347], [8.352, 6.4, 7.638], [6.032, 5.204, 6.522], [10.206, 9.215, 8.779], [9.536, 3.476, 22.281], [2.03, 10.337, 21.662], [10.182, 1.878, 20.483], [7.656, 7.457, 16.013], [6.589, 6.108, 18.106], [2.713, 5.358, 20.021], [3.472, 8.737, 22.111], [2.448, 0.918, 12.67], [10.389, 0.268, 18.138], [1.003, 7.999, 13.216], [10.114, 8.82, 23.926], [6.069, 3.786, 21.023], [2.061, 1.742, 23.587], [3.242, 1.7, 21.924], [3.329, 9.063, 17.901], [5.113, 5.794, 21.046], [8.87, 5.232, 18.702], [4.29, 3.519, 22.077], [8.847, 1.557, 22.076], [0.78, 0.298, 19.947], [6.929, 9.596, 19.425], [6.971, 4.893, 22.822], [6.083, 10.481, 21.026], [9.954, 3.416, 18.476], [9.927, 7.17, 22.04], [7.373, 7.883, 23.852], [6.098, 6.757, 22.901], [3.81, 9.65, 15.934], [10.041, 10.312, 21.786], [1.665, 3.692, 21.788], [2.142, 8.788, 23.741], [7.019, 2.08, 21.356], [2.695, 0.247, 18.602], [0.787, 7.063, 23.501], [1.884, 6.952, 21.802], [2.206, 2.022, 20.143], [6.926, 8.267, 17.916], [7.784, 4.615, 20.244], [2.053, 5.167, 23.81], [6.953, 5.506, 16.081], [8.814, 7.431, 18.442], [10.383, 7.024, 16.196], [3.747, 2.201, 18.708], [4.765, 1.451, 20.265], [8.88, 5.38, 22.042], [5.016, 3.912, 19.183], [0.998, 3.729, 19.714], [5.59, 4.077, 15.881], [1.32, 7.045, 19.83], [3.184, 5.313, 22.102], [0.672, 3.525, 23.482], [8.145, 4.25, 17.089], [8.543, 8.68, 22.447], [10.056, 1.56, 23.769], [10.189, 8.689, 17.617], [10.29, 5.34, 20.417], [4.974, 7.962, 18.326], [7.54, 10.473, 22.445], [4.694, 5.95, 19.089], [10.077, 5.351, 23.822], [0.266, 8.756, 19.691], [5.557, 8.528, 21.664], [7.638, 7.07, 21.495], [0.691, 5.69, 18.31], [4.102, 6.903, 23.162], [4.468, 0.161, 22.349], [4.797, 1.414, 17.242], [3.063, 8.22, 20.032], [7.918, 9.14, 14.804], [2.47, 7.592, 14.558], [4.284, 2.38, 14.436], [0.848, 10.41, 23.375], [1.86, 5.252, 16.563], [8.905, 1.845, 17.133], [5.287, 0.71, 15.455], [7.13, 6.079, 11.691], [0.417, 6.067, 13.875], [2.288, 3.487, 18.007], [2.173, 3.796, 12.423], [0.594, 4.238, 15.766], [5.133, 6.676, 15.47], [4.757, 10.324, 13.405], [9.868, 2.052, 15.629], [4.443, 7.941, 14.188], [3.266, 7.387, 11.187], [7.734, 10.283, 13.121], [2.129, 5.316, 13.326], [3.214, 4.716, 14.812], [3.369, 5.999, 17.443], [6.371, 9.571, 16.27], [9.778, 3.953, 14.338], [9.034, 9.781, 16.334], [1.665, 8.08, 17.68], [2.596, 2.526, 13.649]]}, "structure_after_r2SCAN": {"cell_angstrom": [10.5, 10.5, 29.0], "elements": "O O Si Si Si O O O Si O O Si O O Si O Si O Si Si O O O O O Si O Si O O O O Si O Si Si O O Si O O O O Si O O O O O O Si O O Si O O O O O O Si O Si O Si Si O O O Si Si O O O O O O O Hf O O Hf O Hf O Hf Hf O Hf O Hf Hf O O Hf O O O Hf O O O O O O Hf O O Hf O O Hf O O Hf O Hf O Hf O Hf Hf Hf O Hf O Hf O O O Hf O O O O O O O O O Hf O O Hf U U U O O O O O O O O U Li O Li O O O Li O O Li", "tags": "1110001110011001101110100001111000000010001001111010111100111110101110002211112111212211122112112221222112211121111121111221221112121211221111121111111111111111111111", "positions_angstrom": [[1.434, 0.329, 10.548], [9.196, 0.073, 10.898], [0.514, 6.276, 10.8], [5.177, 0.056, 6.813], [10.236, 8.836, 7.199], [8.065, 0.122, 8.512], [1.709, 7.08, 11.554], [0.497, 2.223, 12.204], [7.734, 10.232, 11.546], [1.141, 4.42, 7.592], [4.697, 5.555, 5.632], [1.316, 3.46, 11.43], [6.656, 8.31, 13.737], [2.021, 5.082, 5.228], [1.091, 3.98, 6.026], [0.656, 10.025, 12.993], [3.879, 10.467, 12.23], [6.965, 6.523, 6.776], [9.461, 0.056, 9.324], [4.783, 4.081, 9.299], [1.051, 6.346, 9.269], [5.476, 10.496, 8.376], [7.969, 6.85, 9.146], [4.266, 1.364, 6.414], [8.49, 2.088, 6.783], [3.159, 6.142, 5.758], [2.283, 10.496, 5.442], [5.401, 0.89, 9.757], [0.302, 4.722, 11.199], [1.688, 2.829, 9.96], [4.714, 6.671, 12.31], [9.384, 10.019, 6.403], [2.674, 8.983, 5.956], [4.204, 9.258, 6.534], [2.622, 1.268, 6.426], [8.585, 3.684, 6.44], [8.774, 4.814, 7.62], [2.877, 6.382, 7.345], [1.34, 1.406, 9.316], [6.706, 0.15, 6.207], [2.934, 7.616, 5.074], [1.292, 8.655, 6.788], [10.282, 1.378, 8.882], [8.154, 0.487, 6.934], [1.854, 2.555, 5.848], [7.474, 8.684, 11.039], [3.261, 4.7, 9.227], [8.264, 1.923, 18.53], [6.68, 0.726, 10.764], [9.471, 7.399, 7.006], [5.082, 4.06, 14.602], [7.084, 4.106, 5.849], [5.883, 4.547, 13.258], [10.169, 6.613, 14.735], [4.224, 0.252, 10.68], [5.406, 4.678, 10.647], [10.009, 3.853, 5.593], [5.543, 4.683, 7.996], [9.822, 7.989, 13.851], [9.659, 7.101, 11.067], [8.073, 7.207, 10.722], [7.502, 1.779, 15.445], [1.189, 0.745, 12.125], [2.164, 1.002, 7.986], [5.806, 5.516, 11.961], [2.068, 5.464, 8.409], [9.019, 5.482, 14.7], [5.003, 2.446, 9.378], [3.231, 8.975, 12.352], [8.352, 6.4, 7.638], [6.032, 5.204, 6.522], [10.206, 9.215, 8.779], [10.182, 3.788, 22.196], [2.676, 10.648, 21.577], [10.867, 2.198, 20.388], [8.082, 7.617, 15.93], [7.152, 6.33, 18.038], [3.322, 5.676, 19.926], [4.118, 9.049, 22.026], [2.734, 1.03, 12.697], [10.831, 0.522, 18.091], [1.414, 8.153, 13.216], [10.76, 9.132, 23.841], [6.728, 4.114, 20.97], [2.706, 2.053, 23.502], [3.887, 2.012, 21.839], [3.872, 9.337, 17.901], [5.738, 6.11, 20.945], [9.468, 5.503, 18.598], [4.936, 3.83, 21.992], [9.493, 1.869, 21.992], [1.404, 0.572, 19.845], [7.517, 9.865, 19.326], [7.617, 5.204, 22.737], [6.718, 10.796, 20.949], [10.535, 3.71, 18.401], [10.573, 7.482, 21.955], [8.019, 8.195, 23.767], [6.744, 7.068, 22.816], [4.441, 9.788, 15.858], [10.687, 10.623, 21.701], [2.311, 4.004, 21.703], [2.787, 9.1, 23.656], [7.636, 2.394, 21.303], [3.157, 0.528, 18.515], [1.433, 7.375, 23.416], [2.53, 7.264, 21.717], [2.874, 2.344, 20.056], [7.484, 8.5, 17.872], [8.434, 4.916, 20.168], [2.699, 5.479, 23.725], [7.416, 5.671, 16.059], [9.388, 7.686, 18.341], [10.865, 7.21, 16.082], [4.37, 2.504, 18.614], [5.374, 1.687, 20.134], [9.526, 5.692, 21.957], [5.613, 4.178, 19.117], [1.596, 3.978, 19.655], [6.038, 4.242, 15.863], [1.855, 7.308, 19.81], [3.83, 5.625, 22.017], [1.318, 3.837, 23.397], [8.634, 4.429, 17.073], [9.189, 8.991, 22.362], [10.702, 1.872, 23.684], [10.768, 8.932, 17.513], [10.931, 5.629, 20.346], [5.534, 8.189, 18.217], [8.186, 10.785, 22.36], [5.227, 6.204, 19.008], [10.723, 5.662, 23.737], [0.876, 9.035, 19.584], [6.203, 8.84, 21.579], [8.281, 7.384, 21.406], [1.23, 6.017, 18.229], [4.748, 7.215, 23.077], [5.114, 0.472, 22.264], [5.258, 1.511, 17.155], [3.639, 8.54, 19.924], [8.458, 9.22, 14.724], [2.927, 7.705, 14.576], [4.751, 2.458, 14.432], [1.494, 10.722, 23.29], [2.371, 5.528, 16.506], [9.409, 2.126, 17.196], [5.853, 0.841, 15.369], [7.265, 6.147, 11.632], [0.949, 6.183, 13.812], [2.86, 3.776, 17.922], [2.572, 3.886, 12.27], [1.042, 4.525, 15.806], [5.571, 6.787, 15.381], [5.08, 10.386, 13.297], [10.334, 2.291, 15.655], [4.851, 8.084, 14.149], [3.506, 7.524, 11.133], [7.908, 10.431, 13.135], [2.613, 5.394, 13.237], [3.616, 4.75, 14.776], [3.909, 6.232, 17.347], [7.007, 9.828, 16.238], [10.112, 3.873, 14.59], [9.641, 9.905, 16.148], [2.244, 8.37, 17.499], [3.063, 2.686, 13.563]]}, "run_times": ["melt and quench of 2 cells with the learned potential PET-MAD, 64 runs (166 atoms): 2,204 to 5,526 s each on 4 vCPUs (AMD EPYC, Intel Xeon).", "r²SCAN relaxation, 127 runs (166 atoms): 460 to 5,782 s each on 16 vCPUs (AMD EPYC, Intel Xeon).", "HSE06 single point, 4 runs (166 atoms): 668 to 1,312 s each on 16 vCPUs (AMD EPYC, Intel Xeon)."]}